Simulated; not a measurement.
{"formula": "Zn2Sn2AsP3", "space_group": "C2", "property": "point defect", "of": {"defect": "Nd on Zn's site"}, "method": {"name": "HSE06 supercell at one k-point, with the atoms held where r²SCAN left them after a search in PBEsol, and corrected for its size, with the 4f electrons of Nd held in the core, as many as Nd³⁺ has", "program": "VASP 6.6.1, with our DFT code for the band gap and the permittivities, and pydefect 0.10.1 for the correction", "known_error": "This sort of defect wasn't checked systematically, but donors' levels deeper than 0.1 eV were 0.3 eV from measured ones on average, and anion vacancies' 0.5 eV; any level at which the 4f shell of Nd gains or loses an electron is missing, and so is any charge that needs one."}, "notes": ["Charges from +1 to −3 were calculated, in a supercell of 48 atoms whose images lie 10.7 Å apart. There, at one mean-value k-point, away from Γ, VASP relaxed 18 defect structures with PBEsol, and then, with r²SCAN, the best at each charge that the defect held. A relaxation stops, often at its first step in the second functional, once it is predicted to gain under 4 meV more in the first or 8 meV in the second, and that gain is counted. One that runs out of steps may have up to 50 meV left. The size correction (after Kumagai and Oba) uses a static permittivity of 13.2 to 13.7 by axis.", "The 4f electrons of Nd are held in the core, so any band edge, level or trapping that they would bring is left out.", "Only the nearest neighbours are listed, so longer bonds may be left out.", "A shallow level's depth isn't the hybrid's own, since the model takes its mass and permittivity from the study in r²SCAN."], "values": {"host_band_gap_eV": 1.39, "stable_charges": [1, 0], "transition_levels": [{"charges": "+1/0", "above_valence_band_eV": 1.39, "below_conduction_band_eV": 0.0, "kind": "shallow donor"}]}, "structure": {"cell": {"a": 12.781, "b": 5.695, "c": 5.71, "beta": 116.55}, "sites": [["Zn", "4c", 0.1293, 0, 0.8695], ["Sn", "4c", 0.1256, 0.512, 0.379], ["As", "2a", 0, 0.229, 0], ["P", "2b", 0, 0.7797, 0.5], ["P", "4c", 0.2501, 0.2582, 0.7693]], "relaxed_in": "r²SCAN", "starting_structure": "a calculated one from the Open Quantum Materials Database"}, "ground_state": {"method": "r²SCAN", "program": "our DFT code", "energy_above_hull_meV_per_atom": 3, "magnetic_order": "none"}, "notes_on_the_results": {"notes": ["VASP then ran HSE06 on three of the defect's structures and on the perfect cell, with the atoms held. Those are the states that were stable in r²SCAN or might become so, and the hybrid hasn't tested any other charge. The valence-band top is the perfect cell's highest level, moved by r²SCAN's step from its k-point to the true top, and the gap of 1.4 eV is HSE06's by our DFT code. These values leave out spin–orbit coupling, which narrows the ground state's gap by 0.04 eV.", "As the Fermi level rises through the gap, the defect's charge goes from +1 to 0. (+1/0) is shallow: no deeper state of its electron was found, and a hydrogen-like model with a calculated band mass of 0.1 free-electron masses binds it by under 0.01 eV. No negative state was found to be stable in the gap (though the crossing (+1/−1) lies only 0.23 eV inside the conduction band).", "Counting from the valence-band top, the study from r²SCAN's energies, in the same gap, has (+1/0) shallow, under 0.01 eV from the conduction-band bottom by a hydrogen-like model.", "At a charge of +1, it has 3 P at 2.73 Å and 1 As at 2.90 Å, where Zn had 3 P at 2.38 Å and 1 As at 2.47 Å, and lies 0.4 Å off the site.", "The remaining notes are on the crystal's structure and ground state.", "At its size, the gap in r²SCAN is typically 20 to 40% too narrow, by our tests, and can be under half the real one."]}, "run_times": {"this_property": ["Our DFT code, r²SCAN single point (8 atoms, 48 k-points): 13 s on 4 vCPUs (Intel Xeon Platinum 8488C).", "Our DFT code, HSE06 single point with band energies (8 atoms, 75 k-points, bands at 3 k-points): 86 s on 16 vCPUs (Intel Xeon).", "Our DFT code, r²SCAN single point with band energies (8 atoms, 5×5×5 k-mesh, bands at 4 k-points): 14 s on 4 vCPUs (Intel Xeon).", "Our DFT code, r²SCAN DFPT Γ-point phonons, permittivity and Born charges with their ground state (8 atoms, 128 k-points, 9×9×9 k-mesh for the density and further k-points of its own for the field's response): 2.2 min on 16 vCPUs (AMD EPYC).", "pydefect, finite-size charge corrections, 27 runs: 2 to 3 s each on 4 vCPUs, summing to 57 s.", "Its runs, timed or not, include those on the perfect crystal, and the semilocal search for the defect's structures."]}}